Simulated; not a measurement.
{"formula": "La5Co2Ni", "space_group": "I4/mcm", "property": "magnetocrystalline anisotropy and orbital moments", "method": {"name": "r²SCAN with spin–orbit coupling, in the projected form, by second variation, summed by tetrahedra, without the spins' canting", "program": "dft", "known_error": "On 20 ferromagnetic metals in our tests, given their measured structures and orders, it had the measured easy direction for 16 and the anisotropy constant within a factor of two for 10, but another order can reverse its sign. r²SCAN has no unique form for spins that can tilt. On 60 random magnets with small cells, in the DFT code but with smearing, older PAW data and coarser k-meshes, the spin–orbit part in its multicollinear form, which we trust less, differed from the projected form's by a median of 21%, and had the other sign for 6."}, "notes": ["These values belong to the calculated collinear order, which may well not be the real one, and another order would have others.", "The anisotropy is for 0 K, and includes the dipolar energy. We haven't tested the orbital moments against measurements.", "The remaining notes are on the crystal's structure and ground state.", "r²SCAN puts the magnetic metals Cr, Fe and Co too low in energy beside many of their compounds, so one that has been made can seem unstable, most of all where that element is among its competing phases.", "r²SCAN can give a metal moments that are too large, or that the real one lacks, and can choose the wrong order."], "values": {"anisotropy_constant_MJ_per_m3": -0.31, "anisotropy_energy_meV_per_magnetic_atom": -0.2, "easy_plane_at_right_angles_to": "c", "direction_is_clear_of_the_k_point_error": true, "orbital_moments_μB": {"spins along c": {"Co": 0.066}, "spins along a": {"Co": 0.067}}}, "structure": {"cell": {"a": 7.32, "c": 15.4}, "sites": [["La", "4c", 0, 0, 0], ["La", "16l", 0.1797, 0.6797, 0.1454], ["Co", "8h", 0.3932, 0.8932, 0], ["Ni", "4a", 0, 0, 0.25]], "relaxed_in": "r²SCAN", "starting_structure": "a guess, made by putting other elements into a known structure and scaling its cell"}, "ground_state": {"method": "r²SCAN", "program": "dft", "energy_above_hull_meV_per_atom": 117, "magnetic_order": "antiferromagnetic"}, "notes_on_the_results": {"notes": ["In the calculated order, spins are parallel out to 2.21 Å, and opposed in all of the Co–Co pairs at 4.22 Å and in none at 5.97 Å. The real crystal's pattern can be another.", "Spin–orbit coupling is added to the collinear state by second variation. In r²SCAN the spin moments within atomic spheres are Co ±1.45 μB.", "The spins lie in the plane at right angles to c. Along c they cost 0.201 meV per magnetic atom more, so K = −0.312 MJ/m³, to within about 0.030 from the k-points and how they are summed.", "In meV per magnetic atom, the energy along a less that along c is made of −0.155 from spin–orbit coupling in second variation with smearing, −0.039 from removing the smearing and −0.007 from the dipolar fields between the atoms (without a sample's shape). Half the change in each element's spin–orbit energy is La −0.219, Co +0.067, Ni −0.017. That splits what two elements cause together equally between them, and would add up to the first part if second order were exact.", "Orbital moments are means over a site's atoms, projected on orthogonalised (Löwdin) atomic orbitals, in second variation, and positive where parallel to the atom's spin.", "The dipolar part is summed over the spin density of the run without spin–orbit coupling. It leaves out each atom's field on itself, taking an atom to be all the points that lie nearest to it. With touching spheres as the atoms, it would be −0.010 meV per magnetic atom, in place of −0.007.", "In its projected form, r²SCAN sees the spin density only along the direction that is being tested, so a tilt of the spins away from that direction has no exchange field. Symmetry lets the spins cant when they lie along some of these directions. The projected form leaves out the energy of that canting, which can exceed the whole anisotropy, and reverse its sign.", "The finest k-mesh has 1,000 points. The directions' energies are summed on it by tetrahedra, which have no smearing but converge more slowly with the k-mesh. The density, the spin and orbital moments and the elements' shares have a Gaussian smearing of 0.1 eV. The PAW data and the cutoff, of 561 eV, are the defaults of the DFT code."]}, "run_times": {"this_property": ["r²SCAN single point (16 atoms, 5×5×5 k-mesh, spin-polarised): 45 s on 8 vCPUs (Intel Xeon).", "NumPy and SciPy, dipolar sum over the spin density: 9 s on 8 vCPUs (Intel Xeon).", "r²SCAN single point with force-theorem magnetic anisotropy, continued from the converged state (16 atoms, 5×5×5 k-mesh, 10×10×10 k-mesh for the non-self-consistent bands, spin-polarised): 7.2 min on 8 vCPUs (Intel Xeon).", "Together these used 65 vCPU-minutes."]}}